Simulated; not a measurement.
{"formula": "C15H10ClFO2S", "space_group": "P-1", "property": "spin–orbit splittings at the band edges", "method": {"name": "r²SCAN with spin–orbit coupling", "program": "dft", "known_error": "In our tests on 11 semiconductors with no atom heavier than tellurium, r²SCAN's split-off energies were typically 5% under the measured ones (in Carrier and Wei, arXiv:cond-mat/0403409), while its gaps are usually too narrow, and its spin splittings have had only one test against measurement (Sakano et al., arXiv:1205.3005)."}, "notes": ["The bands, and so the gap, were made self-consistent with spin–orbit coupling, with no atom moved.", "The crystal has an inversion, which with time reversal keeps every level twofold, so no band's spins are split.", "Coordinates of k are in the reciprocal axes of the conventional cell.", "The remaining notes are on the crystal's structure and ground state.", "In a crystal of molecules, the gap in r²SCAN+rVV10 was typically 35 to 45% narrower than by G₀W₀ in our tests."], "structure": {"cell": {"a": 7.299, "b": 8.768, "c": 11.58, "alpha": 73.27, "beta": 68.07, "gamma": 67.44}, "sites": [["C", "2i", 0.1052, 0.3129, 0.2036], ["C", "2i", 0.116, 0.2506, 0.326], ["C", "2i", 0.127, 0.6677, 0.3168], ["C", "2i", 0.2007, 0.205, 0.1161], ["C", "2i", 0.2102, 0.0873, 0.5891], ["C", "2i", 0.2297, 0.0842, 0.3604], ["C", "2i", 0.2479, 0.0178, 0.4866], ["C", "2i", 0.2493, 0.9355, 0.8138], ["C", "2i", 0.256, 0.9507, 0.6889], ["C", "2i", 0.3091, 0.0378, 0.1486], ["C", "2i", 0.315, 0.7744, 0.8764], ["C", "2i", 0.3232, 0.8056, 0.637], ["C", "2i", 0.3277, 0.979, 0.2692], ["C", "2i", 0.3826, 0.6302, 0.8246], ["C", "2i", 0.3858, 0.6447, 0.7012], ["H", "2i", 0.0173, 0.442, 0.1783], ["H", "2i", 0.0304, 0.3325, 0.3959], ["H", "2i", 0.1365, 0.7566, 0.2285], ["H", "2i", 0.194, 0.5392, 0.2992], ["H", "2i", 0.2038, 0.6876, 0.3734], ["H", "2i", 0.2006, 0.0425, 0.8591], ["H", "2i", 0.3805, 0.9548, 0.0797], ["H", "2i", 0.424, 0.8522, 0.2925], ["H", "2i", 0.4285, 0.5089, 0.8821], ["H", "2i", 0.4283, 0.5357, 0.6591], ["O", "2i", 0.2429, 0.3185, 0.6793], ["O", "2i", 0.3147, 0.8464, 0.5156], ["S", "2i", 0.1423, 0.3027, 0.5938], ["Cl", "2i", 0.1858, 0.2778, 0.9628], ["F", "2i", 0.3143, 0.7538, 0.9973]], "relaxed_in": "r²SCAN+rVV10", "starting_structure": "a measured one from the Crystallography Open Database"}, "values": {"r²SCAN_gap_without_the_coupling_eV": 2.72, "r²SCAN_gap_with_the_coupling_eV": 2.72, "valence_top_at": "zone-boundary point k = (0.5, 0.5, 0)", "conduction_bottom_at": "zone-boundary point k = (0.5, 0.5, 0)", "valence_spin_splitting_meV": 0, "valence_spin_splitting_coefficient_α_eV_Å": 0, "conduction_spin_splitting_meV": 0, "conduction_spin_splitting_coefficient_α_eV_Å": 0}, "ground_state": {"method": "r²SCAN+rVV10", "program": "dft", "energy_above_hull_meV_per_atom": 272, "magnetic_order": "none"}, "notes_on_the_results": {"notes": ["Without the coupling, neither edge is a threefold level that lies clear of the other bands, so no split-off energy is given."]}, "run_times": {"this_property": ["r²SCAN single point, 2 runs (60 atoms): 12 s (60 k-points) and 14 s (18 k-points) on 16 vCPUs.", "r²SCAN single point with band energies, 3 runs (60 atoms, 18 k-points): from 9 s (bands at 24 k-points) to 44 s (bands at 96 k-points) on 16 vCPUs, summing to 64 s.", "r²SCAN+SOC single point with band energies (60 atoms, 18 k-points, with a search for the band edges over many further k-points): 1.7 min on 16 vCPUs (Intel Xeon).", "Together these used 52 vCPU-minutes."]}}